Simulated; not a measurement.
{"formula": "FeO", "space_group": "R-3m", "property": "a calculation that gave no result", "of": "relaxed structure and ground state", "method": {"name": "B3LYP", "program": "dft", "in_general": "The crystal is relaxed with density functional theory in a plane-wave PAW code, using B3LYP, a hybrid functional that was fitted to molecules, with a fifth of exact exchange, with spin. DFT starts from a learned potential's guess (PET-MAD or PET-OMat) where that lies near the starting structure, and from the starting structure too where the guess goes far. A few collinear magnetic orders are tried wherever a moment survives, and the relaxation keeps the starting symmetry unless such an order lowers it. All this is at 0 K, for perfectly ordered crystals, without zero-point energy, spin–orbit coupling, a Hubbard U or long-range dispersion forces. Here r²SCAN relaxes each crystal first and searches its magnetic orders. B3LYP then relaxes it again on a coarser k-mesh, and its energy is corrected to the usual mesh by the change that r²SCAN shows between the two. In HSE06, where we tested it, that leaves an error of about 2 meV per atom in an insulator, and up to 20 in a metal. Where both functionals give a crystal no moments and a gap of over 0.15 eV, and r²SCAN shows that the coarser mesh displaces its structure, that is corrected in the same way.", "caveats": ["Real wüstite lacks some of its Fe. This is ideal FeO, starting from the slightly rhombohedral cell that was measured at 10 K."]}, "notes": ["Its times may leave out other runs that it had begun."], "structure": {"relaxed_in": null, "starting_structure": "a measured one from the Crystallography Open Database", "before_relaxation": {"space_group": "R-3m", "cell": {"a": 3.037, "c": 7.553}, "sites": [["Fe", "3a", 0, 0, 0], ["O", "3b", 0, 0, 0.5]]}}, "notes_on_the_results": {"notes": ["It was stopped before it finished."]}, "run_times": {"this_calculation": ["r²SCAN single point, 14 runs: from 3 s (2 atoms, 1,024 k-points, spin-polarised, light settings) to 4.4 min (8 atoms, 128 k-points, spin-polarised) on 4 vCPUs (Intel Xeon), summing to 9.6 min.", "r²SCAN single point (8 atoms, 3,456 k-points, spin-polarised): 56 s on 16 vCPUs (Intel Xeon).", "r²SCAN relaxation (2 atoms, 16×16×16 k-mesh, spin-polarised, 13 steps): 5.4 min on 4 vCPUs (Intel Xeon).", "r²SCAN relaxation, 6 runs (spin-polarised): from 33 s (4 atoms, 864 k-points, 11 steps) to 8.8 min (8 atoms, 432 k-points, 18 steps) on 16 vCPUs, summing to 30 min.", "r²SCAN relaxation, 3 runs (8 atoms, spin-polarised): from 3.5 min (3,456 k-points, 2 steps) to 14 min (3,456 k-points, 14 steps) on 32 vCPUs, summing to 21 min.", "r²SCAN relaxation, with its SCF unconverged, 4 runs (8 atoms, spin-polarised): from 45 s (432 k-points, 5 steps) to 19 min (3,456 k-points, 6 steps) on 16 vCPUs, summing to 29 min.", "r²SCAN+U single point, 21 runs: from 2 s (2 atoms, 7×7×7 k-mesh, light settings) to 23 s (2 atoms, 8×8×8 k-mesh, spin-polarised) on 4 vCPUs (AMD EPYC), summing to 2.1 min.", "r²SCAN+U search for the lowest filling of the orbitals, 2 runs (spin-polarised, light settings): 3 s (4 atoms, 64 k-points) and 6 s (2 atoms, 5×5×5 k-mesh) on 4 vCPUs (AMD EPYC).", "B3LYP single point, unfinished, 2 runs (8 atoms, 1,024 k-points, spin-polarised): 5.0 to 20 h each on 16 vCPUs (Intel Xeon).", "PBEsol+U single point, 8 runs (spin-polarised): from 1 s (2 atoms, 5×5×5 k-mesh) to 5 s (8 atoms, 36 k-points) on 4 vCPUs (AMD EPYC), summing to 18 s.", "PBEsol+U search for the lowest filling of the orbitals, 3 runs (spin-polarised, light settings): from 5 s (2 atoms, 5×5×5 k-mesh) to 49 s (8 atoms, 36 k-points) on 4 vCPUs (AMD EPYC), summing to 74 s.", "B3LYP single point, 4 runs (spin-polarised): from 3.6 min (2 atoms, 16×16×16 k-mesh) to 10 min (4 atoms, 2,048 k-points) on 16 vCPUs (AMD EPYC), summing to 24 min.", "Together these used 435 vCPU-hours."]}}